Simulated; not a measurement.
{"formula": "CeRh3B2", "space_group": "P6/mmm", "property": "plasma frequency and Fermi velocity", "method": {"name": "r²SCAN", "program": "The DFT code and BoltzTraP2 26.3.1", "known_error": "In our tests on 28 metals, its plasma frequencies missed the measured ones by 13% in the median and were mostly too high, most of all in the magnets Fe and FeSn, at 1.7 and 2.6 times the measured."}, "notes": ["BoltzTraP2 interpolated the bands from 528 irreducible k-points. The sums over the Fermi surface are at 300 K, without spin–orbit coupling. The plasma frequency is Drude's, unscreened. All electrons are taken to have one mean free path λ, which isn't calculated. Correlations that make electrons heavier are left out.", "These are the figures of the magnetic order that is given, and can change much with that order.", "Where Ce's 4f states lie at the Fermi level, their correlation can make the real velocity and plasma frequency far lower.", "The remaining notes are on the crystal's structure and ground state.", "r²SCAN leaves the 4f electron of trivalent Ce at the Fermi level, which can make an insulator a metal. A partly filled 4f shell has several states in r²SCAN, and a calculation can end in one that is up to 0.1 eV per atom above the lowest.", "r²SCAN can give a metal moments that are too large, or that the real one lacks, and can choose the wrong order."], "caution": "The crystal's structure or ground state is in some doubt; see the notes after the results.", "values": {"plasma_frequency_eV": 4.39, "rms_fermi_velocity_1e5_m_per_s": 4.52, "resistivity_times_mean_free_path_1e-16_ohm_m2": 12.2, "lowest_plasma_frequency_eV": 2.75, "highest_plasma_frequency_eV": 6.53, "resistivity_times_mean_free_path_along_best_axis_1e-16_ohm_m2": 5.66, "resistivity_times_mean_free_path_along_worst_axis_1e-16_ohm_m2": 28.5, "spin_polarisation_of_current_percent": -11}, "structure": {"cell": {"a": 5.503, "c": 3.047}, "sites": [["Ce", "1a", 0, 0, 0], ["Rh", "3g", 0.5, 0, 0.5], ["B", "2c", "1/3", "2/3", 0]], "relaxed_in": "r²SCAN", "starting_structure": "a measured one from the Crystallography Open Database"}, "ground_state": {"method": "r²SCAN", "program": "dft", "energy_above_hull_meV_per_atom": 0, "magnetic_order": "ferromagnetic", "kind_of_order_is_decided_in_this_method": false}, "notes_on_the_results": {"notes": ["The plasma frequency is 2.75 eV in the ab plane and 6.53 along c, with a root mean square of 4.39.", "The resistivity times λ is 28.5 × 10⁻¹⁶ Ω m² in the ab plane and 5.66 along c, with a harmonic mean of 12.2.", "The mean plasma frequency is 2.93 eV for the majority spin and 3.27 eV for the minority spin, which add in squares. In these sums the two spins have 0.26 and 0.22 states per eV and atom, with root-mean-square velocities of 4.13 and 4.93 × 10⁵ m/s. With one relaxation time, the current's spin polarisation is 11%, in favour of the minority spin.", "The remaining notes are on the crystal's structure and ground state.", "The magnetic order is undecided, since the lowest states are too close to rank with confidence."]}, "run_times": {"this_property": ["r²SCAN single point with band energies (6 atoms, 1,600 k-points, bands at 96 k-points, spin-polarised): 77 s on 4 vCPUs (AMD EPYC).", "r²SCAN single point with band energies, 4 runs (6 atoms, 1,600 k-points, spin-polarised): from 25 s (bands at 528 k-points) to 29 s (bands at 320 k-points) on 16 vCPUs (AMD EPYC), summing to 1.8 min.", "BoltzTraP2, band interpolation and Boltzmann transport, 3 runs (6 atoms, 13 bands): from 9 s (528 irreducible k-points) to 11 s (228 irreducible k-points) on 4 vCPUs (AMD EPYC), summing to 31 s.", "Together these used 36 vCPU-minutes."]}}